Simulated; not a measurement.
{"what": "The passage of one Ca atom through monolayer 1H-WSe₂ with O in place of one Se of the upper face.", "series": ["Metals through monolayer 1H-WSe₂ with O in place of one Se of the upper face (the metal changes)", "Ca through openings in monolayer 1H-WSe₂ (the opening changes)", "Ca through sheets with O in place of one chalcogen of the upper face (the sheet changes)"], "method": "Plane-wave PAW DFT in our DFT code, with a smooth cutoff about 540 eV, Gaussian smearing of 0.01 eV, a dipole correction and a search for lower electronic states at each minimum and top. Structures, and every value that names no other method, are from r²SCAN+rVV10 on Γ alone, at its own lattice constant. The values of HSE06+rVV10, rev-vdW-DF2, RPBE are single points at those structures, and not their own minima or saddles. HSE06's rVV10 has our DFT code's own fitted damping. RPBE has no dispersion. Each value under energies includes the change that r²SCAN+rVV10 gave on a Γ-centred 3×3 k-mesh. The periodic cell is neutral, with one guest, and the sheet free-standing, with no substrate, metal film or field. Energies are static, with no zero-point or thermal terms, and with collinear spin and no spin–orbit coupling.", "search": "The learned potential PET-MAD-S 1.6 proposed the structures: it dropped the atom on up to ten spots of each face (or of one, where they're alike) and put it at 16 random places in the sheet, all within 2.5 Å of the defect's middle, and relaxed 14 ways through, of which 1 had its minima relaxed in DFT. The minima and tops given here were then relaxed in r²SCAN+rVV10, with every atom free and the cell fixed, the tops by a climbing elastic band. The atom was also dropped into the widest channel in r²SCAN+rVV10 itself. The path is the lowest over all those hops, which may be joined through copies by symmetry. Hops that looked far lower than the highest weren't climbed. No path was tried on which the atom stays behind in place of one of the sheet's, so a lower route may exist.", "lab_check": "The barriers are unchecked, as we found no measured one for a metal's passage through a known opening. Against related measurements, mostly on supported sheets or bulk crystals, r²SCAN+rVV10 missed two of our marks. Taking a top under the free atom's energy plus 0.3 eV as passable, it gave 4 of 5 reported outcomes (3 of them inferred with DFT's help), but not the only one that was blocked, Au at bilayer silica. For K on graphene it gave a binding 46% (0.46 eV) stronger, and a height just over 7% lower, than those on graphite, against marks of 25% and 7%. It met our marks on 6 bond lengths in graphene's holes (1.2% off on average; 4 are EXAFS fits of N-doped carbon powders) and on adatoms' sites and magnetism (5 of 6 right, but not Co's site).", "known_errors": "The search can miss a lower path or minimum. A second one, with other random starts and twice the effort, moved 5 of 58 random cases' barriers by over 0.1 eV: one down by 0.4 eV (53%), and four up by 8 to 14%. Another learned potential led DFT to a barrier over 0.1 eV lower in 2 of 27 (by 4 to 5%), and to such a deeper minimum in 1 of 28 (by 7% of its binding). Cells about twice as large moved 10 barriers by 0.05 eV on average (1.5% of their mean, but 45% of the smallest), and their binding energies by up to 7%, though the cases that depend most on the k-mesh weren't among them. In 4 cases VASP, on the same structures, differed by up to 0.02 eV in the barrier (at most 8%) and up to 0.13 eV in the binding energy (29% of that one).", "definitions": "A minimum counts if the guest has pulled none of the sheet's atoms from its place and lies within 3.3 Å of the defect's axis, or else only where no other was found. A landing is the lowest such one that an atom dropped from that side relaxed into, which can lie within the sheet, or at which the proposed paths stopped at over 2.2 Å from the middle on that side, if the way from there has the same top. A barrier is the path's top over that landing, so it leaves out the energy to get away again afterwards. The binding energy is the free atom's and the empty sheet's, less that of the deepest minimum that counts, which needn't lie on the path. A height is over the sheet's middle plane, as that lies about the atom. The solid metal is fcc Ca.", "empty_sheet": {"cell": "W27Se53O1", "unstrained_lattice_constant_A": 3.299, "faces_are_alike": false, "widest_straight_channel_radius_to_the_nuclei_A": 1.84, "cell_moment_muB": {"r²SCAN+rVV10": 0.0, "HSE06+rVV10": 0.0, "rev-vdW-DF2": 0.0, "RPBE": 0.0}, "highest_filled_and_lowest_empty_level_from_the_upper_vacuum_eV": {"r²SCAN+rVV10": [-5.39, -3.72], "HSE06+rVV10": [-5.61, -3.57]}, "about": "This is the lowest form that was found from starts near the plain cut. One whose atoms have hopped to other sites could be lower.", "largest_move_as_the_opening_relaxed_A": 0.24}, "free_atom_moment_muB": {"r²SCAN+rVV10": 0.0, "HSE06+rVV10": 0.0, "rev-vdW-DF2": 0.0, "RPBE": 0.0}, "outcome": "In r²SCAN+rVV10 the cell's moment is 2 μB at the upper landing and 0 at the top, so the barrier assumes that the spin changes freely on the way.", "energies": {"barrier_from_above_eV": {"r²SCAN+rVV10": 4.59, "HSE06+rVV10": 4.5, "rev-vdW-DF2": 4.68, "RPBE": 4.49}, "barrier_from_below_eV": {"r²SCAN+rVV10": 3.56, "HSE06+rVV10": 3.51, "rev-vdW-DF2": 3.65, "RPBE": 3.65}, "binding_energy_eV": {"r²SCAN+rVV10": 1.96, "HSE06+rVV10": 1.7, "rev-vdW-DF2": 1.6, "RPBE": 0.85}, "top_over_the_free_atom_eV": {"r²SCAN+rVV10": 2.62, "HSE06+rVV10": 2.8, "rev-vdW-DF2": 3.07, "RPBE": 3.63}, "deepest_minimum_over_the_solid_metal_eV": {"r²SCAN+rVV10": 0.27}, "top_over_the_solid_metal_eV": {"r²SCAN+rVV10": 4.86}, "deepest_minimum_over_an_adatom_on_the_perfect_sheet_eV": {"r²SCAN+rVV10": -0.99, "HSE06+rVV10": -0.95, "rev-vdW-DF2": -0.96, "RPBE": -0.8}, "top_over_an_adatom_on_the_perfect_sheet_eV": {"r²SCAN+rVV10": 3.59, "HSE06+rVV10": 3.55, "rev-vdW-DF2": 3.72, "RPBE": 3.69}}, "agreement": {"barrier_from_above": "The 4 functionals span 0.19 eV (4% of r²SCAN+rVV10's value), and agree on the sign.", "binding_energy": "The 4 functionals span 1.11 eV (57% of r²SCAN+rVV10's value), and agree on the sign.", "top_over_the_free_atom": "The 4 functionals span 1.01 eV (39% of r²SCAN+rVV10's value), and agree on the sign."}, "rates": {"about": "log₁₀ of the passages a second of an atom at the upper landing, by Arrhenius's law with an assumed, and not calculated, attempt frequency of 10¹³ per second. It leaves out getting away on the far side, and the atom's leaving by easier ways.", "at_100_C": {"r²SCAN+rVV10": -49.0, "HSE06+rVV10": -47.8, "rev-vdW-DF2": -50.2, "RPBE": -47.6, "spread_in_decades": 2.6}, "at_400_C": {"r²SCAN+rVV10": -21.4, "HSE06+rVV10": -20.7, "rev-vdW-DF2": -22.0, "RPBE": -20.6, "spread_in_decades": 1.4}}, "landing_from_above": {"height_A": 3.12, "nearest_neighbours_A": {"O": [2.15], "Se": [3.04, 3.04], "W": [3.34]}, "guest_hirshfeld_moment_muB": 0.48, "guest_bader_charge_e": 1.24, "largest_move_of_a_sheet_atom_A": 0.05, "cell_moment_muB": {"r²SCAN+rVV10": 2.0, "HSE06+rVV10": 2.0, "rev-vdW-DF2": 0.0, "RPBE": 0.0}, "about_the_moments": "On the finer k-mesh r²SCAN+rVV10 gives the cell 0.44 μB, so these moments, and the splitting of any levels, come partly from the coarser one.", "highest_filled_and_lowest_empty_level_from_the_upper_vacuum_eV": {"r²SCAN+rVV10": [-3.5, -3.4], "HSE06+rVV10": [-3.57, -3.27]}}, "landing_from_below": {"height_A": -3.8, "nearest_neighbours_A": {"Se": [2.89, 2.89, 2.93]}, "guest_hirshfeld_moment_muB": 0.69, "guest_bader_charge_e": 0.99, "largest_move_of_a_sheet_atom_A": 0.08, "cell_moment_muB": {"r²SCAN+rVV10": 0.0, "HSE06+rVV10": 0.0, "rev-vdW-DF2": 0.0, "RPBE": 0.0}, "about_the_moments": "On the finer k-mesh r²SCAN+rVV10 gives the cell 0.44 μB, so these moments, and the splitting of any levels, come partly from the coarser one.", "highest_filled_and_lowest_empty_level_from_the_upper_vacuum_eV": {"r²SCAN+rVV10": [-3.86, -3.74], "HSE06+rVV10": [-3.95, -3.61]}}, "top_of_the_path": {"height_A": -1.81, "nearest_neighbours_A": {"Se": [2.52, 2.7, 2.7], "W": [2.89, 3.35, 3.36]}, "guest_hirshfeld_moment_muB": 0.12, "guest_bader_charge_e": 1.38, "sheet_bonds_opened": ["O–W from 2.06 to 3.42 Å", "Se–W from 2.54 to 5.18 Å"], "sheet_bonds_made": ["Se–W from 4.29 to 2.90 Å", "Se–W from 4.23 to 2.68 Å"], "largest_move_of_a_sheet_atom_A": 1.54, "cell_moment_muB": {"r²SCAN+rVV10": 0.0, "HSE06+rVV10": 0.0, "rev-vdW-DF2": 0.0, "RPBE": 0.0}, "highest_filled_and_lowest_empty_level_from_the_upper_vacuum_eV": {"r²SCAN+rVV10": [-4.87, -4.49], "HSE06+rVV10": [-5.15, -4.37]}, "energy_of_bending_the_sheet_alone_eV": 6.82}, "path": {"about": "From above to below, in r²SCAN+rVV10, without the finer mesh. Energies count from the landing from above, and the images' include the smearing's entropy.", "steps": [{"minimum_eV": 0.0, "height_A": 3.12, "nearest_neighbours_A": {"O": [2.15], "Se": [3.04, 3.04], "W": [3.34]}}, {"hop": "climbed", "top_eV": 4.64, "images_height_A": [3.12, 3.03, 2.42, 1.54, 0.39, -0.72, -1.81, -3.06, -3.8], "images_eV": [0.01, 0.3, 1.32, 3.33, 4.21, 4.53, 4.64, 3.33, 1.02], "images_cell_moment_muB": [0.0, 0.0, 2.0, 0.0, 0.0, 0.0, 0.0, 2.0, 0.0]}, {"minimum_eV": 1.02, "height_A": -3.8, "nearest_neighbours_A": {"Se": [2.89, 2.89, 2.93]}}], "crosses_this_far_from_the_axis_A": 1.2}, "structures": {"about": "Cartesian positions in Å, from r²SCAN+rVV10, of the guest and of 24 of the sheet's atoms about its way.", "cell": [[14.846, 8.572, 0.0], [-14.846, 8.572, 0.0], [0.0, 0.0, 17.0]], "empty": ["W 3.28 -1.89 -0.03", "W 1.55 0.89 -0.09", "Se 3.20 0.01 1.63", "Se 3.30 0.01 -1.69", "Se -4.93 2.85 1.68", "Se -4.95 2.86 -1.65", "W -1.55 0.89 -0.09", "O 0.00 0.00 0.94", "Se 0.00 0.00 -1.90", "W -3.29 3.79 0.00", "Se -1.61 2.77 1.63", "Se -1.66 2.85 -1.69", "W 0.00 3.79 -0.03", "Se 1.61 2.77 1.63", "Se 1.66 2.85 -1.69", "W -3.28 -1.89 -0.03", "Se -1.59 -2.78 1.63", "Se -1.64 -2.86 -1.69", "W 0.00 -1.79 -0.09", "Se 1.59 -2.78 1.63", "Se 1.64 -2.86 -1.69", "W -4.93 0.96 0.00", "Se -3.20 0.01 1.63", "Se -3.30 0.01 -1.69"], "landing_from_above": ["Ca -0.51 0.30 3.00", "W 3.28 -1.89 -0.03", "W 1.59 0.91 -0.11", "Se 3.21 0.00 1.63", "Se 3.31 0.01 -1.70", "Se -4.95 2.86 1.69", "Se -4.97 2.87 -1.66", "W -1.56 0.90 -0.11", "O 0.02 -0.01 0.94", "Se 0.00 0.00 -1.88", "W -3.32 3.79 0.00", "Se -1.61 2.79 1.64", "Se -1.66 2.86 -1.68", "W 0.02 3.78 -0.02", "Se 1.61 2.76 1.65", "Se 1.66 2.86 -1.70", "W -3.27 -1.90 -0.02", "Se -1.59 -2.77 1.65", "Se -1.64 -2.87 -1.70", "W 0.00 -1.83 -0.11", "Se 1.60 -2.78 1.63", "Se 1.64 -2.87 -1.70", "W -4.94 0.98 0.00", "Se -3.22 0.00 1.64", "Se -3.31 0.01 -1.68"], "landing_from_below": ["Ca -1.84 1.06 -3.91", "W 3.28 -1.89 -0.03", "W 1.57 0.91 -0.11", "Se 3.20 0.01 1.62", "Se 3.32 0.01 -1.69", "Se -4.94 2.85 1.68", "Se -4.98 2.88 -1.67", "W -1.53 0.89 -0.15", "O 0.01 0.00 0.88", "Se 0.06 -0.03 -1.95", "W -3.33 3.80 -0.01", "Se -1.62 2.76 1.58", "Se -1.66 2.90 -1.69", "W 0.03 3.78 -0.03", "Se 1.61 2.76 1.63", "Se 1.69 2.86 -1.71", "W -3.26 -1.92 -0.03", "Se -1.58 -2.78 1.63", "Se -1.63 -2.89 -1.71", "W -0.01 -1.81 -0.11", "Se 1.59 -2.77 1.62", "Se 1.65 -2.88 -1.69", "W -4.96 0.98 -0.01", "Se -3.20 0.02 1.58", "Se -3.35 -0.01 -1.69"], "top_of_the_path": ["Ca -1.15 0.66 -2.13", "W 3.41 -1.97 -0.13", "W 1.75 0.76 -0.44", "Se 3.21 -0.03 1.48", "Se 3.66 -0.06 -1.82", "Se -4.88 2.82 1.72", "Se -4.86 2.80 -1.47", "W -2.88 1.66 -0.04", "O 0.08 -0.04 0.13", "Se 0.98 -0.56 -2.69", "W -3.27 4.19 0.12", "Se -1.59 2.95 1.64", "Se -1.73 3.27 -1.75", "W 0.04 3.94 -0.07", "Se 1.54 2.58 1.43", "Se 1.65 2.87 -1.82", "W -3.37 -2.00 -0.08", "Se -1.46 -2.63 1.43", "Se -1.66 -2.88 -1.83", "W 0.20 -1.90 -0.44", "Se 1.62 -2.76 1.47", "Se 1.88 -3.13 -1.81", "W -5.27 0.73 0.11", "Se -3.35 -0.10 1.64", "Se -3.70 -0.13 -1.76"]}, "run_times": ["relaxation with r²SCAN+rVV10 in our DFT code (3 atoms): 8 s on 8 vCPUs (AMD EPYC).", "starting structures, relaxed by the learned potential PET-MAD-S 1.6 (81 atoms): 41 s on 4 vCPUs (AMD EPYC).", "r²SCAN+rVV10 relaxations in our DFT code, with searches for lower electronic states, 11 runs (81 to 82 atoms): 166 to 2,238 s each on 16 vCPUs (AMD EPYC, AMD EPYC 9755, Intel Xeon).", "a search for resting places and paths, by the learned potential PET-MAD-S 1.6 (82 atoms): 830 s on 8 vCPUs (Intel Xeon).", "r²SCAN+rVV10 climbing elastic band in our DFT code, with a search for lower electronic states at its top (82 atoms): 5,342 s on 16 vCPUs (AMD EPYC 9755).", "single points in our DFT code, with searches for lower electronic states, by r²SCAN+rVV10, rev-vdW-DF2, RPBE, 5 runs (1 to 82 atoms): 111 to 7,044 s each on 16 vCPUs (AMD EPYC, AMD EPYC 9755, Intel Xeon).", "HSE06+rVV10 single point in our DFT code, started from r²SCAN+rVV10's, with searches for lower electronic states, 4 runs (1 to 82 atoms): 17 to 87 s each on one H100.", "single points in our DFT code, with searches for lower electronic states, by r²SCAN+rVV10 (81 atoms): 435 s on 16 vCPUs (AMD EPYC).", "HSE06+rVV10 single point in our DFT code, started from r²SCAN+rVV10's, with searches for lower electronic states (81 atoms): 51 s on one H200.", "r²SCAN+rVV10 relaxation of the solid metal in our DFT code (1 atoms): 45 s on 8 vCPUs (AMD EPYC 9755)."]}